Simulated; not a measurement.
{"formula": "FeN", "space_group": "P6_3/mmc", "property": "magnetic moments under pressure", "method": {"name": "r²SCAN, from cells of slightly less and more volume with the shape and atoms relaxed, at 0 K", "program": "dft", "known_error": "In our tests of r²SCAN on three strongly magnetic metals, the net moment's fall with pressure was within 12% of the measured one in two of them, but three times too small in YFe₂, and in 29 crystals whose d ln m/d ln V was 1 or more, another meta-GGA found no magnetic order in half, and typically differed by a factor of two in the rest."}, "notes": ["The remaining notes are on the crystal's structure and ground state.", "A real form can lie above another if it is made at high pressure or temperature. DFT can also misrank two forms, as r²SCAN puts rutile above anatase, and hcp Co above bcc.", "r²SCAN can give a metal moments that are too large, or that the real one lacks, and can choose the wrong order."], "caution": "Some of these results are doubtful; see the notes after them.", "structure": {"cell": {"a": 2.819, "c": 5.039}, "sites": [["Fe", "2a", 0, 0, 0], ["N", "2c", "1/3", "2/3", 0.25]], "relaxed_in": "r²SCAN", "starting_structure": "a calculated one from the Materials Project"}, "values": {"log_moment_slope_with_log_volume": 2.57, "hydrostatic_bulk_modulus_GPa": 74.0}, "measured": ["The measured bulk modulus is 185 ± 14 GPa, by x-ray diffraction under pressure, on a multigrain sample (Bykov et al., Nature Communications, 2018).", "A bulk modulus that is fitted to volumes under pressure depends on how fast the fit lets it rise with pressure, and can be off by several per cent. At room temperature it also tends to lie below its value at 0 K.", "Measured: bulk modulus 198 GPa (synchrotron powder XRD in a diamond anvil cell).", "Measured: bulk modulus 185 GPa (single crystal, single-crystal synchrotron XRD in a diamond anvil cell)."], "ground_state": {"method": "r²SCAN", "program": "dft", "energy_above_hull_meV_per_atom": 172, "magnetic_order": "antiferromagnetic"}, "notes_on_the_results": {"notes": ["With 2% less and more volume (steps of 0.02 in ln V), and the shape and atoms relaxed, in the same magnetic order, the pressure changes by +1.16 and −1.80 GPa, which is a bulk modulus of 74.0 GPa. Each 1% of volume changes a by 0.38% and c by 0.23%.", "The integral of the spin density's size, which is 1.57 μB per atom, changes by −5.76% when squeezed and by +4.50% when stretched, so d ln m/d ln V is 2.57.", "Its elastic constants give a hydrostatic bulk modulus of 80.7 GPa instead, so the modulus and any slopes are rough.", "The remaining notes are on the crystal's structure and ground state.", "The crystal lies 172 meV per atom above another structure of this formula, a measured one (COD 1535284) in space group F-43m."]}, "run_times": {"this_property": ["r²SCAN relaxation in a fixed cell, 5 runs (4 atoms, 6,877 k-points, spin-polarised, 1 step): 10 to 15 s each on 16 vCPUs (AMD EPYC), summing to 64 s."]}}